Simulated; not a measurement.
{"formula": "(H3O)LiSO4", "space_group": "Pna2_1", "property": "point defect", "of": {"defect": "interstitial Li"}, "method": {"name": "r²SCAN supercell at one k-point, searched from several starting structures in PBEsol, corrected for its size, and set against HSE06's band edges", "program": "VASP 6.6.1, with our DFT code for the band edges and the permittivity, and pydefect 0.10.1 for the correction"}, "notes": ["Charges from +1 to −1 were calculated, in a supercell of 80 atoms whose images lie 10.1 Å apart. There, at one mean-value k-point, away from Γ, VASP relaxed six defect structures with PBEsol, and then, with r²SCAN, the best at each charge that the defect held. A relaxation stops, often at its first step in the second functional, once it is predicted to gain under 4 meV more in the first or 8 meV in the second, and that gain is counted. One that runs out of steps may have up to 50 meV left. The size correction (after Kumagai and Oba) uses a static permittivity of 5.0 to 6.6 by axis.", "Only its likeliest places were calculated, so a lower one may have been missed. Only the nearest neighbours are listed, so longer bonds may be left out.", "The remaining notes are on the crystal's structure and ground state.", "The gap in r²SCAN is typically 20 to 30% too narrow, by our tests."], "caution": "Some of these results are doubtful; see the notes after them.", "values": {"stable_charges": null, "transition_levels": null, "formation_energy_with_fermi_level_at_valence_band_top_eV": null, "formation_energy_with_fermi_level_in_mid_gap_eV": null}, "structure": {"cell": {"a": 8.425, "b": 8.345, "c": 5.622}, "sites": [["Li", "4a", 0.1989, 0.0825, 0], ["H", "4a", 0.01, 0.1793, 0.4846], ["H", "4a", 0.0926, 0.6471, 0.923], ["H", "4a", 0.1003, 0.3388, 0.3594], ["S", "4a", 0.1891, 0.9361, 0.5024], ["O", "4a", 0.0133, 0.2995, 0.4678], ["O", "4a", 0.0221, 0.9887, 0.5301], ["O", "4a", 0.1984, 0.7753, 0.4032], ["O", "4a", 0.2319, 0.554, 0.8396], ["O", "4a", 0.2322, 0.4427, 0.2392]], "relaxed_in": "r²SCAN", "starting_structure": "a calculated one from the Materials Cloud three-dimensional crystals database, as copied in the data set Massive Atomic Diversity"}, "ground_state": {"method": "r²SCAN", "program": "our DFT code", "energy_above_hull_meV_per_atom": 10, "magnetic_order": "none"}, "notes_on_the_results": {"notes": ["The band edges are HSE06's, by our DFT code, 7.7 eV apart. Aligned by the mean electrostatic potential, HSE06's valence-band top lies 0.85 eV below r²SCAN's, and its conduction-band bottom 0.37 eV above r²SCAN's, whose gap is 6.46 eV with the supercell's settings. Unless it is said below, a deep level stays put while those edges move, so its depth changes by that edge's shift.", "The defect's levels aren't settled, since at a charge of −1 the whole cell rearranged. Started from the same rearrangement, the perfect supercell gains nothing that matters in PBEsol, so the rearrangement is the defect's own, and reaches too far for this cell.", "The study goes on without counting those runs of the defect, so none of the numbers below is settled. That leaves no calculated state at a charge of −1, though one there may be stable. It may lie far lower, so any formation energy below may be far too high, and any charge beyond those that were calculated is a guess. As the Fermi level rises through the gap, the defect's charge goes from +1 to 0. (+1/0) lies 4.07 eV above the valence-band top and 3.62 eV below the conduction-band bottom: its electron traps itself on and around one O (one with 2 Li and 1 S neighbours). That comes from the closed shell's own orbital, counted from the band edge, which avoids the self-interaction that spreads such a carrier. This level moves with that edge, so HSE06's shift is no part of its depth.", "At a charge of +1, it has 4 O at 1.95 to 2.15 Å and 1 H at 2.36 Å. At a charge of 0 the defect has the trapped electron. 32% of its orbital is on one O, with 28% on one S and 35% in all on three more O nearby. The first O's bond to S, of 1.52 Å, lengthens by 0.63 Å, and its 2 bonds to Li, of 2.15 Å, shorten by 0.25 Å. At another O, the angle between its two bonds closes from 124° to 116°. Another bond of 1.01 Å, between one H and one O, lengthens by 0.66 Å.", "Formation energy, not settled: 1.89 eV with the Fermi level in mid-gap (−1.95 eV at the valence-band top and 2.11 eV at the conduction-band bottom), under the conditions of growth that favour the defect most, with a chemical potential, counted from the element at 0 K, of −3.57 eV for Li, in equilibrium with H₂ gas at 1000 K and 1 bar, solid (H₅O₂)₂(SO₄) from the Materials Project, solid (H₃O)HSO₄ from the Materials Project and solid Li₂SO₄ from the Materials Project. Under the conditions that favour it least, it costs 0.34 eV more. Where the energy is below zero, the defect would form until it had moved the Fermi level. These energies put the crystal 10 meV per atom above its competing phases of other formulas, which is within the functional's error, so it is taken as level with them, which narrows the chemical potentials' range or fixes them.", "At a charge of 0 the defect can capture a hole from the valence-band top, which frees 4.07 eV. Its luminescence isn't settled, since its levels aren't, so these numbers are only for information. The atoms then move, by 4.8 amu^½ Å in mass-weighted distance, and give 3.68 eV to phonons, so the emission peaks at 0.39 eV. Of that relaxation, 0.55 eV is the correction for the cell's size, mostly for the ions' polarisation beyond it. The motion and its forces are only those within the cell. By the forces that set off that motion, the phonons' mean energy is 71 meV, and so the Huang–Rhys factor is 52. That makes the band 1.20 eV wide at half its height in the cold, and 1.28 eV at 300 K. The two states' parabolas cross 0.01 eV up, which is the classical barrier to capture without light. Any error in HSE06's gap passes into these energies.", "At a charge of −1 at least one starting structure didn't settle, or rearranged the whole cell, and is left out.", "These further numbers aren't settled. A state at a charge of −1 isn't counted, since the whole cell rearranged. If it is counted, then by r²SCAN's own states, at +1 and −1, without the trapped one, (+1/−1) lies 3.21 eV below the conduction-band bottom."], "on_the_method": {"known_error": "This sort of defect wasn't checked systematically, but donors' levels deeper than 0.1 eV were 0.4 eV from measured ones on average, and anion vacancies' 0.6 eV; formation energies were 0.5 eV off for Schottky and Frenkel pairs, nearly all in halides, and a like calculation of neutral oxygen vacancies was 0.8 eV off."}}, "run_times": {"this_property": ["Our DFT code, r²SCAN single point, 2 runs (40 atoms): 11 s (24 k-points) and 45 s (120 k-points) on 4 vCPUs (Intel Xeon 6975P-C).", "Our DFT code, HSE06 single point (40 atoms, 16 k-points): 60 s on 16 vCPUs (AMD EPYC).", "Our DFT code, r²SCAN single point with band energies (40 atoms, 54 k-points, bands at 4 k-points): 14 s on 16 vCPUs (AMD EPYC).", "Our DFT code, r²SCAN DFPT Γ-point phonons, permittivity and Born charges with their ground state (40 atoms, 24 k-points, further k-points of its own for the field's response): 3.0 min on 4 vCPUs (AMD EPYC 9R45).", "pydefect, finite-size charge corrections, 14 runs: 2 to 4 s each on 4 vCPUs, summing to 34 s.", "Its runs, timed or not, include those on the perfect crystal, and any on an element, but not those behind its hull of competing phases."]}}